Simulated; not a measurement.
{"formula": "SrCu3Ti4O12", "space_group": "Im-3", "property": "magnetic ground state among collinear orders", "method": {"name": "r²SCAN+U (U = 3 eV on Cu and 1.4 eV on Ti)", "program": "dft", "known_error": "It can choose the wrong order, or give one to a crystal that really has none, and on three antiferromagnets of divalent Cu in our tests, r²SCAN with a U made the strongest coupling 1.3 to 1.9 times the measured one. Its competing phases and elements may have used one too. Put on one zero, their energies agreed within 0.13 meV per atom in nine of ten, but about one magnetic run in fifty ended in another state."}, "notes": ["The moments are spins alone, and a site's is that within a sphere whose radius is about 0.4 of its atom's shortest bond.", "In our tests on ten oxides and oxychlorides of divalent Cu, the gap in r²SCAN with a U missed measured ones by 0.4 eV on average, and was from 1.0 too narrow to 0.4 too wide."], "caution": "Some of these results are doubtful; see the notes after them.", "structure": {"cell": {"a": 7.437}, "sites": [["Sr", "2a", 0, 0, 0], ["Cu", "6b", 0, 0.5, 0.5], ["Ti", "8c", 0.25, 0.25, 0.25], ["O", "24g", 0, 0.1805, 0.3049]], "relaxed_in": "r²SCAN+U (U = 3 eV on Cu and 1.4 eV on Ti)", "starting_structure": "a calculated one from the Materials Project"}, "values": {"magnetic_order": "antiferromagnetic", "kind_of_order_is_decided_in_this_method": true, "net_moment_μB_per_formula_unit": 0.0, "site_moments_μB": {"Cu": [0.69, -0.69], "O": [0.06, -0.06]}, "list_of_orders": [{"order": "the ground state's order (spins opposed in all of the Cu–Cu pairs at 3.72 Å)", "energy_meV_per_magnetic_atom": -2.9}, {"order": "spins opposed in 1/3 of the Cu–Cu pairs at 3.72 Å", "energy_meV_per_magnetic_atom": -1.7}, {"order": "parallel spins", "energy_meV_per_magnetic_atom": 0}, {"order": "spins opposed in 2/3 of the Cu–Cu pairs at 3.72 Å", "energy_meV_per_magnetic_atom": 2.4}]}, "ground_state": {"method": "r²SCAN+U", "program": "dft", "energy_above_hull_meV_per_atom": 10}, "notes_on_the_results": {"notes": ["By their coarse meshes of k-points, the list's energies can be several meV off.", "Spins are opposed in all of the Cu–Cu pairs at 3.72 Å and in none at 5.26 Å. The spins form alternating (111) layers, 2.1 Å apart.", "This is the lowest state found from five collinear starts. The list's distances and energies, per Cu, are from rougher runs with fewer k-points, on the structure relaxed from parallel spins. With the full k-points, and relaxed only where that promised a gain, this state lies 2.9 meV per Cu below parallel spins. Relaxing this order promised next to no gain, so its structure is the one to which the parallel start relaxed. The list leaves out the state without moments, which lies at +576.", "The electrons with a U may settle in several states, and this is the lowest that a search found in this cell."]}}